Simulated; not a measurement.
{"material": "amorphous La₂Si₂O₇", "defect": "V in place of La", "method": "These results are calculated by density functional theory, in the hybrid HSE06 unless a key names another functional. The film is modelled by 6 periodic cells, with no surface, which were chosen from 8 for a low energy, a wide gap and few dangling bonds. First the learned potential PET-MAD-S 1.6 quenched them from the melt at about 70 K/ps, with springs to keep hot anions from pairing. r²SCAN then aged each by keeping whichever of over 100 local disturbances lowered it, and r²SCAN+rVV10 relaxed it to zero stress. Plain r²SCAN then relaxed its atoms once more. Each site is a random La atom of a cell. The film only relaxes about the defect, and isn't melted or annealed with it, so an impurity that was there during growth may be bonded otherwise. Our plane-wave PAW DFT code relaxed each charge at fixed volume and spin, first in r²SCAN (500 eV) from distorted starts and from the neighbouring charges' structures, and then in HSE06 (450 eV) from the best of those, at Γ. Spin–orbit coupling and zero-point motion are left out. Charged cells have Kumagai and Oba's correction, and vertical levels that of Gake et al., both in our own code, with the film's dielectric constants from perturbation theory in r²SCAN, at Γ in one to three of its cells.", "known_error": "In our tests, mostly on vacancies, H and main-group guests in oxides and nitrides, a site's thermodynamic level in HSE06 moved by 0.05 eV in VASP at the same structures (root mean square), by 0.2 in a cell four times as large, and by 0.2 with 60% more starts, which moved a mean of six sites by 0.1. Most hardly moved, and a few by 1 eV or more. Those starts moved HSE06's vertical levels by 0.4 eV, and formation energies in both HSE06 and r²SCAN by 0.2, apart from two sites in Si₃N₄. Where we compared them, HSE06's gaps of such cells lay from about 1.5 eV under measured ones (SiO₂ and AlN) to about 1 over (Nb₂O₅), so whether a level near an edge is in a real film's gap isn't settled.", "check_against_measurements": "In HSE06, eleven vertical levels in amorphous oxides were 0.9 eV from measured absorption, photoemission and detrapping energies (root mean square), which misses our bar of 0.6, though an absorption also has the attraction that these leave out. The error in a change was 1.2 eV, against 2.1 for predicting none. HSE06's thermodynamic levels in two silicate glasses failed against redox potentials in melts: under 80% of pairs were in order, and changes were worse than predicting none. A melt compensates each charge and these cells don't, and the errors follow the defect's charge, by about 1 eV for each unit.", "definitions": "A level is the Fermi level at which two relaxed charges are equal in energy, whatever barrier lies between them. A vertical level keeps the atoms of its first charge, and has no attraction between electron and hole. Each method's edges are its own highest filled and lowest empty levels of the same cell with nothing added. They can be tail states, and they and the film's own traps can lie on the miscoordinated atoms that a fast quench leaves. U is the level at which a charge gains an electron less that at which it loses one. It is given only at sites where every carrier is on or beside the defect, and the spin on the V changes in both steps with no bond between anions made or broken, so its mean needn't be the difference of the mean levels. A carrier counts as spread if under about half of it lies in a sphere of 15 atoms' volume. So small a cell can't hold a shallow, hydrogen-like state. A state with no unpaired electron is spin-restricted. Each method has its own state of each charge, which is the lowest that it found, except that one with a spread carrier has to be 0.7 eV lower to count, and one with a carrier trapped elsewhere 0.5 eV. Charges that weren't tried can be lower, as the film itself can trap further carriers. A bond is any contact within 0.45 Å of the covalent radii's sum that no third atom bridges at over 80°. Formation energies have the Fermi level at the method's own valence edge, and exchange atoms with bcc V and double hcp La. They leave out what the glass itself gained, where undoing the defect shows a gain. If the V held all the change, its formal valence would be the charge plus 3. An atom's spin or share is that in its Voronoi cell.", "charges_tried": ["+2", "+1", "0", "−1"], "site": "4 of 6", "place_angstrom": [7.86, 1.91, 0.59], "bonds_of_the_La_that_was_there_in_r2scan": "O at 2.22, O at 2.40, O at 2.53, O at 2.57, O at 2.64, O at 2.65, O at 2.66 Å", "the_host_cells_atoms_by_number_of_bonds_in_r2scan": {"La": {"7": 9, "8": 11}, "O": {"2": 6, "3": 37, "4": 27}, "Si": {"4": 20}}, "structure_before_relaxing_made_from_the_r2scan_host": {"lattice_angstrom": [[11.594, 0.433, 0.045], [0.423, 11.785, 0.27], [0.039, 0.266, 11.547]], "positions_angstrom": {"La1": [11.69, 1.93, 10.13], "La2": [5.4, 6.69, 3.81], "La3": [5.54, 3.78, 9.03], "La4": [1.68, 7.11, 2.46], "La5": [2.42, 5.55, 10.55], "La6": [10.77, 10.12, 4.49], "La7": [8.14, 5.8, 6.64], "La8": [6.94, 9.87, 1.71], "La9": [2.31, 8.51, 5.87], "La10": [8.22, 9.17, 9.61], "La11": [11.23, 7.42, 8.13], "La12": [4.3, 11.31, -0.35], "La13": [8.88, 5.69, 10.52], "La14": [5.72, 9.76, 6.34], "La15": [11.24, 1.86, 6.17], "La16": [9.52, 6.13, 2.95], "La17": [7.69, 0.69, 6.08], "La18": [2.5, 3.75, 3.77], "La19": [3.79, 1.37, 6.9], "O20": [11.83, 5.57, 4.06], "O21": [1.17, 5.06, 8.59], "O22": [5.04, 6.18, 0.65], "O23": [7.42, 1.89, 9.53], "O24": [5.51, 12.78, 9.32], "O25": [6.96, 2.61, 4.5], "O26": [6.04, 2.8, 6.89], "O27": [5.96, 5.86, 8.06], "O28": [0.39, 9.15, 11.38], "O29": [3.55, 8.46, 3.29], "O30": [6.94, 7.68, 5.48], "O31": [5.33, 1.5, 0.43], "O32": [8.02, 8.3, 3.1], "O33": [1.81, 0.94, 11.66], "O34": [9.4, 1.95, 4.73], "O35": [0.67, 3.67, 10.91], "O36": [2.05, 1.39, 5.09], "O37": [5.17, 3.83, 1.8], "O38": [0.91, 8.43, 4.11], "O39": [6.08, 4.99, 5.26], "O40": [8.93, 7.01, 8.53], "O41": [1.37, 4.0, 6.07], "O42": [10.89, 7.77, 1.8], "O43": [10.59, 5.49, 6.58], "O44": [0.71, 11.15, 8.43], "O45": [10.34, 11.55, 6.72], "O46": [8.82, 4.54, 4.57], "O47": [3.11, 2.29, 1.72], "O48": [8.54, 3.02, 2.39], "O49": [0.53, 2.5, 1.81], "O50": [6.31, 8.57, 8.31], "O51": [4.29, 7.69, 7.0], "O52": [1.46, 4.9, 1.29], "O53": [5.73, 9.53, 3.85], "O54": [9.49, 2.04, 7.83], "O55": [4.49, 10.74, 1.95], "O56": [4.0, 3.8, 10.99], "O57": [3.32, 5.77, 3.69], "O58": [3.26, 3.56, 8.01], "O59": [9.45, 9.68, 0.51], "O60": [6.91, 4.52, 11.41], "O61": [11.02, 10.83, 2.35], "O62": [8.01, 4.22, 8.55], "O63": [0.96, 11.17, 5.2], "O64": [8.16, 10.04, 5.28], "O65": [7.0, 11.34, 10.95], "O66": [2.44, 0.51, 9.03], "O67": [9.53, 3.19, 10.31], "O68": [7.12, 7.39, 10.9], "O69": [3.52, 10.73, 4.56], "O70": [10.12, 7.74, 10.82], "O71": [5.87, 11.94, 6.24], "O72": [5.31, 8.88, 0.04], "O73": [7.66, 11.35, 8.43], "O74": [1.63, 0.33, 2.7], "O75": [1.45, 7.59, 9.46], "O76": [4.32, 2.97, 4.97], "O77": [2.56, 7.76, 11.76], "O78": [3.18, 10.48, 7.41], "O79": [0.26, 9.03, 6.87], "O80": [9.88, 0.77, 11.46], "O81": [1.09, 6.57, 6.18], "O82": [2.54, 9.91, 10.04], "O83": [10.27, 9.83, 8.85], "O84": [8.49, 11.58, 1.96], "O85": [7.05, 5.7, 2.22], "O86": [4.61, 7.21, 9.77], "O87": [10.37, 4.9, 1.03], "O88": [0.79, 2.45, 7.99], "O89": [9.53, 7.72, 5.08], "Si90": [0.27, 3.86, 0.87], "Si91": [10.62, 8.49, 0.39], "Si92": [7.01, 12.23, 9.6], "Si93": [9.93, 11.14, 1.26], "Si94": [1.67, 3.8, 7.73], "Si95": [8.14, 8.49, 4.73], "Si96": [11.13, 10.62, 7.77], "Si97": [1.75, 8.6, 10.66], "Si98": [2.35, 10.9, 8.71], "Si99": [4.25, 9.9, 3.3], "Si100": [8.48, 3.08, 3.99], "Si101": [5.8, 3.42, 5.39], "Si102": [5.27, 7.3, 8.23], "Si103": [6.13, 5.0, 1.11], "Si104": [5.52, 7.63, 11.11], "Si105": [1.83, 0.02, 4.26], "Si106": [8.7, 2.83, 8.96], "Si107": [11.91, 5.7, 5.68], "Si108": [1.73, 1.4, 1.53], "Si109": [4.41, 2.76, 0.8], "V110": [7.86, 1.91, 0.59]}}, "gap_in_hse06_ev": 5.71, "gap_in_r2scan_ev": 4.49, "levels": [{"charges": "+2/+1", "above_valence_edge_in_hse06_ev": 1.04, "below_conduction_edge_in_hse06_ev": 4.67, "above_valence_edge_in_r2scan_ev": 0.77}, {"charges": "+1/0", "above_valence_edge_in_hse06_ev": 2.35, "below_conduction_edge_in_hse06_ev": 3.36, "above_valence_edge_in_r2scan_ev": 1.86}, {"charges": "0/−1", "above_valence_edge_in_hse06_ev": 3.73, "below_conduction_edge_in_hse06_ev": 1.99, "above_valence_edge_in_r2scan_ev": 3.04}], "vertical_levels": [{"from_charge": "+2", "to_charge": "+1", "above_valence_edge_in_hse06_ev": 2.46, "below_conduction_edge_in_hse06_ev": 3.26}, {"from_charge": "+1", "to_charge": "+2", "above_valence_edge_in_hse06_ev": -0.21, "below_conduction_edge_in_hse06_ev": 5.92, "notes_on_hse06": ["Here it lies within the valence band."]}, {"from_charge": "+1", "to_charge": "0", "above_valence_edge_in_hse06_ev": 3.88, "below_conduction_edge_in_hse06_ev": 1.83}, {"from_charge": "0", "to_charge": "+1", "above_valence_edge_in_hse06_ev": 0.85, "below_conduction_edge_in_hse06_ev": 4.86}, {"from_charge": "0", "to_charge": "−1", "above_valence_edge_in_hse06_ev": 5.75, "below_conduction_edge_in_hse06_ev": -0.04, "notes_on_hse06": ["Here it lies within the conduction band."]}, {"from_charge": "−1", "to_charge": "0", "above_valence_edge_in_hse06_ev": 2.15, "below_conduction_edge_in_hse06_ev": 3.57}], "u_by_charge_in_hse06_ev": {"+1": 1.31, "0": 1.38}, "states_in_hse06": [{"charge": "+2", "unpaired_electrons": 0, "lowest_of_the_charges_tried_at_fermi_levels": "below 1.04 eV", "formation_energy_in_r2scan_ev": 1.8, "correction_included_in_hse06_ev": 0.14, "bonds_of_the_added_V": "O at 1.70, O at 1.71, O at 1.79, O at 1.81, O at 2.10 Å", "unpaired_electrons_tried_in_either_method": [0], "starts": {"HSE06": 1, "r²SCAN": 10}, "largest_force_ev_per_angstrom": 0.029, "relaxed_positions_of_atoms_that_moved_over_0.15_angstrom": {"La1": [11.98, 1.98, 10.03], "La2": [5.3, 6.69, 4.12], "La12": [4.21, 11.0, -0.44], "La13": [8.89, 5.75, 10.71], "La16": [9.6, 6.34, 3.02], "O22": [4.96, 6.11, 0.49], "O31": [5.97, 1.97, 0.83], "O32": [8.17, 8.57, 3.19], "O33": [2.1, 1.01, 11.61], "O34": [9.35, 2.07, 4.83], "O35": [0.54, 3.79, 10.88], "O37": [5.02, 4.1, 2.01], "O38": [1.04, 8.65, 4.0], "O39": [6.16, 4.95, 5.41], "O40": [9.05, 6.93, 8.64], "O41": [1.49, 4.11, 5.98], "O42": [10.88, 8.14, 2.05], "O45": [10.27, 11.67, 6.84], "O46": [8.74, 4.61, 4.36], "O47": [3.39, 2.16, 1.8], "O48": [8.33, 2.88, 2.34], "O49": [0.79, 2.55, 1.76], "O51": [4.37, 7.57, 6.84], "O54": [9.95, 2.19, 8.61], "O56": [4.18, 3.7, 11.07], "O57": [3.22, 5.83, 3.83], "O58": [3.42, 3.62, 7.95], "O59": [9.46, 10.09, 0.7], "O60": [7.05, 4.55, 11.88], "O61": [10.39, 11.5, 2.69], "O62": [8.14, 4.15, 8.88], "O64": [8.13, 10.09, 5.45], "O65": [6.82, 11.23, 10.98], "O66": [2.44, 0.35, 8.99], "O67": [8.92, 3.03, 11.07], "O68": [7.05, 7.22, 10.74], "O70": [9.68, 7.96, 11.29], "O73": [7.52, 11.27, 8.46], "O75": [1.22, 7.45, 9.63], "O78": [3.14, 10.33, 7.39], "O80": [10.61, 0.75, 11.38], "O82": [2.42, 9.78, 9.98], "O84": [8.56, 12.49, 1.16], "O85": [6.85, 6.06, 2.36], "O87": [10.45, 4.95, 1.22], "O88": [1.11, 2.41, 7.79], "Si91": [10.48, 8.75, 0.62], "Si93": [10.04, 11.61, 1.16], "Si94": [1.83, 3.86, 7.62], "Si97": [1.59, 8.55, 10.72], "Si98": [2.29, 10.77, 8.66], "Si103": [6.06, 5.19, 1.3], "Si106": [8.7, 2.73, 9.41], "Si108": [1.94, 1.4, 1.49], "Si109": [4.6, 2.9, 0.97], "V110": [7.72, 2.36, 0.84]}}, {"charge": "+1", "unpaired_electrons": 1, "carriers": "on or beside the defect", "lowest_of_the_charges_tried_at_fermi_levels": "above 1.04 eV and below 2.35 eV", "formation_energy_in_r2scan_ev": 2.56, "correction_included_in_hse06_ev": -0.07, "bonds_of_the_added_V": "O at 1.72, O at 1.85, O at 1.90, O at 1.93, O at 2.07 Å", "atoms_with_most_spin": [{"atom": "V110", "spin": 0.97}], "unpaired_electrons_tried_in_either_method": [1], "starts": {"HSE06": 2, "r²SCAN": 11}, "largest_force_ev_per_angstrom": 0.047, "relaxed_positions_of_atoms_that_moved_over_0.15_angstrom": {"La1": [11.97, 1.97, 10.05], "La2": [5.35, 6.52, 3.96], "La8": [7.13, 10.45, 1.85], "La12": [4.25, 10.95, -0.45], "La16": [9.55, 6.3, 2.97], "La17": [7.58, 0.58, 6.12], "O21": [1.3, 5.07, 8.5], "O27": [6.08, 5.75, 8.02], "O29": [3.94, 8.48, 3.51], "O31": [5.95, 1.86, 0.86], "O32": [8.13, 8.71, 3.1], "O33": [2.14, 1.04, 11.59], "O34": [9.35, 2.05, 4.87], "O35": [0.57, 3.8, 10.86], "O37": [5.12, 4.09, 1.99], "O38": [1.16, 8.68, 3.95], "O39": [6.16, 4.91, 5.4], "O40": [9.07, 6.92, 8.62], "O41": [1.51, 4.13, 5.99], "O42": [10.88, 8.11, 2.09], "O45": [10.26, 11.62, 6.85], "O46": [8.74, 4.59, 4.41], "O47": [3.4, 2.19, 1.82], "O48": [8.37, 2.88, 2.38], "O49": [0.82, 2.58, 1.75], "O50": [6.33, 8.44, 8.24], "O51": [4.34, 7.53, 6.89], "O53": [5.91, 10.15, 3.89], "O54": [9.97, 2.13, 8.55], "O56": [4.22, 3.71, 11.1], "O58": [3.42, 3.63, 7.97], "O59": [9.52, 10.06, 0.66], "O60": [7.05, 4.49, 11.74], "O61": [10.39, 11.39, 2.71], "O62": [8.19, 4.13, 8.78], "O63": [0.86, 11.27, 5.13], "O64": [8.16, 10.06, 5.47], "O65": [6.84, 11.26, 11.0], "O66": [2.44, 0.33, 8.96], "O67": [9.05, 3.05, 10.97], "O68": [7.07, 7.16, 10.72], "O70": [9.74, 7.91, 11.29], "O71": [5.79, 11.89, 6.38], "O72": [5.33, 8.8, -0.23], "O73": [7.57, 11.26, 8.5], "O75": [1.24, 7.42, 9.64], "O78": [3.12, 10.28, 7.38], "O80": [10.74, 0.7, 11.46], "O81": [0.98, 6.65, 6.04], "O82": [2.42, 9.76, 9.98], "O84": [8.59, 12.38, 1.18], "O85": [7.05, 5.93, 2.28], "O86": [4.57, 7.04, 9.65], "O87": [10.45, 4.94, 1.2], "O88": [1.11, 2.42, 7.8], "Si91": [10.5, 8.72, 0.64], "Si93": [10.07, 11.6, 1.17], "Si94": [1.84, 3.86, 7.62], "Si97": [1.63, 8.52, 10.72], "Si98": [2.28, 10.75, 8.65], "Si99": [4.39, 10.03, 3.34], "Si102": [5.31, 7.16, 8.14], "Si103": [6.14, 5.14, 1.22], "Si104": [5.51, 7.53, 10.97], "Si106": [8.75, 2.72, 9.38], "Si108": [1.96, 1.42, 1.48], "Si109": [4.66, 2.86, 0.98], "V110": [7.76, 2.41, 0.85]}}, {"charge": "0", "unpaired_electrons": 2, "carriers": "on or beside the defect", "lowest_of_the_charges_tried_at_fermi_levels": "above 2.35 eV and below 3.73 eV", "formation_energy_in_r2scan_ev": 4.43, "bonds_of_the_added_V": "O at 1.87, O at 1.97, O at 1.98, O at 2.08, O at 2.22 Å", "atoms_with_most_spin": [{"atom": "V110", "spin": 1.85}], "other_minima": [{"uncorrected_energy_over_this_in_hse06_ev": 0.24, "unpaired_electrons": 2}], "unpaired_electrons_tried_in_either_method": [0, 2], "starts": {"HSE06": 2, "r²SCAN": 15}, "largest_force_ev_per_angstrom": 0.019, "relaxed_positions_of_atoms_that_moved_over_0.15_angstrom": {"La1": [11.84, 1.98, 10.07], "La2": [5.36, 6.51, 3.86], "La8": [7.05, 10.32, 1.75], "La12": [4.23, 11.05, -0.43], "La17": [7.57, 0.59, 6.07], "O29": [3.92, 8.49, 3.55], "O30": [6.83, 7.73, 5.33], "O31": [5.81, 1.79, 0.72], "O32": [8.08, 8.64, 3.08], "O33": [2.03, 1.05, 11.6], "O35": [0.59, 3.81, 10.86], "O37": [5.14, 4.05, 1.95], "O38": [1.11, 8.62, 3.98], "O41": [1.49, 4.12, 6.03], "O42": [10.87, 7.97, 2.0], "O47": [3.33, 2.24, 1.79], "O48": [8.32, 2.91, 2.36], "O49": [0.75, 2.59, 1.75], "O53": [5.87, 10.19, 3.84], "O54": [9.87, 2.1, 8.42], "O55": [4.37, 10.69, 1.87], "O56": [4.14, 3.77, 11.09], "O59": [9.47, 9.9, 0.6], "O60": [6.98, 4.52, 11.59], "O61": [10.64, 11.19, 2.55], "O62": [8.14, 4.13, 8.72], "O63": [0.82, 11.29, 5.13], "O64": [8.14, 10.05, 5.43], "O65": [6.81, 11.23, 10.93], "O66": [2.43, 0.37, 8.96], "O67": [9.21, 3.12, 10.86], "O70": [9.89, 7.84, 11.1], "O71": [5.77, 11.87, 6.41], "O75": [1.3, 7.48, 9.59], "O78": [3.1, 10.3, 7.38], "O80": [10.56, 0.6, 11.28], "O81": [0.96, 6.64, 6.07], "O84": [8.56, 12.17, 1.31], "O85": [7.1, 5.85, 2.25], "O87": [10.43, 4.96, 1.16], "O88": [1.02, 2.43, 7.84], "Si91": [10.53, 8.61, 0.57], "Si93": [10.03, 11.45, 1.11], "Si99": [4.34, 10.05, 3.34], "Si106": [8.75, 2.75, 9.34], "Si108": [1.9, 1.45, 1.48], "Si109": [4.62, 2.85, 0.93], "V110": [7.73, 2.28, 0.7]}}, {"charge": "−1", "unpaired_electrons": 3, "carriers": "on or beside the defect", "lowest_of_the_charges_tried_at_fermi_levels": "above 3.73 eV", "formation_energy_in_r2scan_ev": 7.47, "correction_included_in_hse06_ev": 0.3, "bonds_of_the_added_V": "O at 1.98, O at 2.07, O at 2.18, O at 2.27, O at 2.52 Å", "atoms_with_most_spin": [{"atom": "V110", "spin": 2.75}], "unpaired_electrons_tried_in_either_method": [1, 3], "starts": {"HSE06": 2, "r²SCAN": 20}, "largest_force_ev_per_angstrom": 0.016, "relaxed_positions_of_atoms_that_moved_over_0.15_angstrom": {"La8": [6.97, 10.08, 1.71], "O23": [7.51, 1.86, 9.76], "O29": [3.68, 8.44, 3.37], "O38": [1.0, 8.55, 4.05], "O46": [8.81, 4.47, 4.43], "O48": [8.29, 2.87, 2.29], "O53": [5.78, 9.78, 3.84], "O54": [9.28, 2.05, 7.7], "O61": [10.68, 11.03, 2.44], "O65": [6.81, 11.22, 10.88], "O67": [9.76, 3.28, 10.08], "O68": [7.15, 7.24, 10.79], "O72": [5.48, 8.78, 0.17], "O80": [10.27, 0.65, 11.25], "O84": [8.39, 11.9, 1.46], "Si93": [9.89, 11.35, 1.09], "Si100": [8.4, 3.0, 3.87], "V110": [7.44, 2.06, 0.69]}}]}